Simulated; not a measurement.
{"fragment": "SiF4", "formula": "SiF4", "face": "NiSi₂(111)", "about": "Part of a network of reactions for the thermal atomic layer deposition of NiSi2 on itself. The slab was cut from the crystal at rev-vdW-DF2's lattice (a = 5.437 Å), and is 10.9 Å thick, with its lowest 50% of atoms held and Si outermost. In rev-vdW-DF2 it had the lowest surface energy of 18 endings of 9 low-index faces that aren't polar, each in its smallest cell, at chemical potentials midway between those of the film's equilibria with its two neighbouring solids. In rev-vdW-DF2's tests of this slab with Cl, CO and an adatom, a finer k-mesh than the energies' moved an energy of adsorption by up to 0.02 eV (2.5%), a wider cell (where the site was the same) by 0.009 eV (1.1%), and more held layers by 0.01 eV (1.2%), where the percentages are of those energies' mean size.", "method": "Plane-wave PAW DFT. rev-vdW-DF2 made the structures and vibrations, from starts that learned potentials proposed, and r²SCAN+rVV10, optB88-vdW and RPBE are single points on those structures. optB88-vdW is close kin to rev-vdW-DF2, so their agreement shows little, and RPBE has no dispersion, so it binds large fragments too weakly. A star marks what is adsorbed. Each fragment is alone in its cell on a clean face, where a film that grows is crowded and rough. Energies are electronic, with no zero-point energy unless they say so. The slab is Ni36Si72, with its lowest 54 atoms held, in a cell of 1.15 nm² by 30 Å, with a dipole correction. Its k-mesh is 2×2 shifted for structures and 3×3 shifted for energies, which are extrapolated from a Gaussian smearing of 0.2 eV. Each energy had a search for lower electronic states. rev-vdW-DF2's also tested for a magnet, and the other methods have spin only where it found one. Free molecules and solids were relaxed in rev-vdW-DF2 too, in cells and meshes of their own, and each method has one cutoff for them and the slab. Atoms count as bonded within 1.22 times the sum of their covalent radii plus 0.1 Å, and hollows of different stacking aren't told apart. Wavenumbers are with the slab held still, so by the reduced mass the stretch of a bond to one of its atoms is too low, by up to about half where that atom is much the lighter.", "search": "The learned potential PET-MAD relaxed 112 starts, which were made by bringing the free molecule down onto the face, so a form that lies behind a barrier isn't among them. It then tried 96 changes to the lowest. Another learned potential relaxed 144 more starts. DFT relaxed 5 of the proposed structures.", "known_errors": ["Against 9 binding energies of H, O and small molecules on Ru, Rh and Ir, derived from measurements, the mean absolute error was 0.33 eV (29% of the mean size) in rev-vdW-DF2, 0.49 (43%) in r²SCAN+rVV10, 0.33 (29%) in optB88-vdW and 0.29 (25%) in RPBE. In rev-vdW-DF2, all of them were too strong. RPBE's error is mostly that of NH₃ and two alkanes, which it binds too weakly or not at all. In rev-vdW-DF2, 7 differences between them of over 0.2 eV (0.61 on average) were 25% off, and 100% had the right sign. So rev-vdW-DF2 missed our pass mark (0.2 eV and 25%, with differences under 50% off and 85% right in sign). Trends between faces are barely tested. No measured case had a halogen, a precursor or a large ligand, or was on Mo or a compound.", "A random 75 early fragments were searched again, about three times as hard and from another seed. In rev-vdW-DF2 that found a state over 0.1 eV lower (3% of a mean formation energy) in 6 of them, by at most 0.8 eV. The larger ones among them had had about 50 to 65 starts on PET-MAD, where later ones have 112."], "adsorption_energy_eV": {"reaction": "SiF4(g) → SiF4*", "rev-vdW-DF2": -0.2, "r²SCAN+rVV10": -0.25, "optB88-vdW": -0.27, "RPBE": 0.08, "range": "0.35 eV, 175% of their mean size (0.07 eV without RPBE)", "signs": "differ, but only by RPBE's"}, "formation_energy_eV": {"reaction": "4 HF(g) + SiH4(g) → SiF4* + 4 H2(g)", "rev-vdW-DF2": -5.35, "r²SCAN+rVV10": -5.78, "optB88-vdW": -5.63, "RPBE": -4.55, "range": "1.23 eV, 23% of their mean size (0.43 eV without RPBE)", "signs": "agree"}, "desorption": {"about": "Whole, by detailed balance with an ideal gas, assuming that every collision sticks with no barrier, on 15 sites a nm². It may react sooner. The adsorbate's atoms vibrate harmonically on a rigid slab, with imaginary modes and those under 50 cm⁻¹ raised to that, which understates the entropy of what is loosely bound.", "°C": [200, 300, 400], "rev-vdW-DF2_zero_point_change_on_adsorbing_eV": 0.02, "free_energy_of_adsorption_at_10_Pa_eV": {"rev-vdW-DF2": [0.87, 1.08, 1.29], "r²SCAN+rVV10": [0.83, 1.04, 1.24], "optB88-vdW": [0.8, 1.01, 1.21]}, "log10_rate_constant_per_s": {"rev-vdW-DF2": [13.2, 13.4, 13.4], "r²SCAN+rVV10": [12.7, 13.0, 13.1], "optB88-vdW": [12.4, 12.7, 12.9], "range": [0.8, 0.7, 0.5]}, "unbound_at_this_structure_or_too_weakly_bound_for_a_rate_in": ["RPBE"]}, "in_rev-vdW-DF2": {"bonded": "no bond to the slab", "bonds_to_the_slab_Å": "none, and the nearest contact is 3.66 Å", "own_bonds_Å": {"F1–Si2": 1.57, "Si2–F3": 1.57, "Si2–F4": 1.57, "Si2–F5": 1.57}, "bader_charge_e": -0.05, "bader_charges_e": {"F1": -0.85, "Si2": 3.31, "F3": -0.85, "F4": -0.83, "F5": -0.85}, "work_function_eV": {"clean": 4.74, "with_it": 4.74}, "largest_move_of_a_slab_atom_Å": 0.01, "wavenumbers_cm-1": "14 16 24 34 39 39 249 249 358 364 364 752 975 975 982", "structure_Å": "F1 0.00 0.00 3.10; Si2 0.00 1.49 3.62; F3 -1.28 2.24 3.10; F4 0.00 1.49 5.19; F5 1.30 2.23 3.11"}, "run_times": ["a search for a fragment's poses with the learned potential PET-MAD (113 atoms): 607 s on 16 vCPUs (AMD EPYC).", "relaxations with a learned potential, and not DFT (113 atoms): 14 s on one shared H100.", "rev-vdW-DF2 relaxation of a slab, 6 runs (108 to 113 atoms): 33 to 151 s each on 16 vCPUs (AMD EPYC, Intel Xeon).", "rev-vdW-DF2 single point on a slab, with a search for lower electronic states, 3 runs (108 to 113 atoms): 26 to 346 s each on 16 vCPUs (AMD EPYC).", "r²SCAN+rVV10 single point on a slab, with a search for lower electronic states, 2 runs (108 to 113 atoms): 154 to 176 s each on 16 vCPUs (AMD EPYC).", "optB88-vdW single point on a slab, with a search for lower electronic states, 2 runs (108 to 113 atoms): 47 to 56 s each on 16 vCPUs (AMD EPYC).", "RPBE single point on a slab, with a search for lower electronic states, 2 runs (108 to 113 atoms): 34 to 46 s each on 16 vCPUs (AMD EPYC).", "rev-vdW-DF2 force constants of an adsorbate by finite differences in the DFT code (113 atoms): 770 s on 16 vCPUs (AMD EPYC)."]}